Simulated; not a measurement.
{"formula": "MnV2O6", "space_group": "P-31m", "property": "relaxed structure and formation energy", "method": {"name": "r²SCAN+U (U = 1.7 eV on Mn and 1 eV on V)", "program": "dft", "known_error": "On oxides and halides with a U in our tests, it missed measured formation enthalpies by 0.03 eV per atom and volumes by 1% on average. Its competing phases and elements may have used any of our builds. Put on one zero, their energies agreed within 0.13 meV per atom in nine of ten, but about one magnetic run in fifty ended in another state."}, "notes": ["A learned potential took the relaxation's first steps, and DFT finished it. No distortion of lower symmetry was looked for, except any that an order of spins or orbitals brings, so the crystal may be unstable against one.", "The hull is built from a list of measured and predicted phases of these elements, in the same method. Most of those were relaxed by a learned potential and then loosely by DFT, which in a few left the potential's cell as it was.", "The energies of the metals with a U, and of O₂, F₂ and Cl₂, each have a shift that is fitted to measured formation enthalpies.", "The formation energy is relative to Mn's fitted energy, V's fitted energy and O₂'s fitted energy.", "Its gap is called direct or indirect in the zone of the magnetic cell, which is twice as large as the crystal's primitive cell and folds its bands.", "In our tests on oxides of divalent Mn or Ni, the gap in r²SCAN with a U was mostly too narrow, by up to 1.8 eV.", "r²SCAN+U can choose the wrong magnetic order, or give one to a crystal that really has none."], "values": {"formation_energy_eV_per_atom": -2.258, "energy_above_hull_meV_per_atom": 75, "band_gap_eV": 1.03, "gap_is_direct": false, "least_direct_gap_eV": 1.05, "density_g_per_cm3": 4.56, "volume_Å3_per_atom": 10.24, "magnetic_order": "antiferromagnetic", "kind_of_order_is_decided_in_this_method": true, "net_moment_μB_per_formula_unit": 0.0, "dimensions_of_bonding": 3, "is_polar": false, "nearest_neighbours_Å": {"V–O": 1.87, "Mn–O": 2.13}, "neighbours": {"Mn": "6 O at 2.13 Å [MnO₆ octahedron]", "V": "6 O at 1.87 Å [VO₆ octahedron, angles 83 to 93°]", "O": "2 V at 1.87 Å (97° apart) and 1 Mn at 2.13 Å"}, "shortest_distances_of_other_pairs_Å": {"V–V": 2.8, "Mn–V": 3.6}, "lowest_mixture_of_other_formulas": [{"formula": "Mn2V2O7", "space_group": "C2/m", "share_of_atoms": 0.611, "formation_energy_eV_per_atom": -2.33}, {"formula": "V2O5", "space_group": "P4/n", "share_of_atoms": 0.389, "formation_energy_eV_per_atom": -2.296, "structure_is_from": "our own calculations"}], "energy_above_that_mixture_meV_per_atom": 59}, "measured": ["Measured on MnV2O6 (C2/m): band gap 1.31 eV (powder, diffuse reflectance).", "Measured on MnV2O6 (C2/m): formation enthalpy -2.303 eV/atom (powder, 298.15 K, from the elements, solution calorimetry).", "Measured on MnV2O6 (C2/m): formation enthalpy -477.9 kcal/mol (powder, 298.15 K, from the elements, solution calorimetry).", "Measured on MnV2O6 (C2/m): smallest direct gap 1.44 eV (powder, diffuse reflectance).", "Measured on MnV2O6 (C2/m): volume 11.39 Å³/atom (diffraction)."], "structure": {"cell": {"a": 4.855, "c": 4.514}, "sites": [["Mn", "1a", 0, 0, 0], ["V", "2d", "1/3", "2/3", 0.5], ["O", "6k", 0.358, 0, 0.2726]], "relaxed_in": "r²SCAN+U (U = 1.7 eV on Mn and 1 eV on V)", "before_relaxation": {"source": "a calculated one from the Open Quantum Materials Database", "space_group": "P-31m", "cell": {"a": 4.863, "c": 4.539}, "sites": [["Mn", "1a", 0, 0, 0], ["V", "2d", "1/3", "2/3", 0.5], ["O", "6k", 0.3573, 0, 0.2708]]}}, "notes_on_the_results": {"notes": ["Through its 6 O, Mn shares corners with 12 V. Through its 6 O, V shares edges with 3 V, and corners with 6 Mn.", "The crystal lies 75 meV per atom above another structure of this formula, a measured one (COD 2002874) in space group C2/m. That structure has a formation energy of −2.333 eV per atom and 11.2 Å³ per atom, and is listed with 9 atoms in its primitive cell. On its own mesh of k-points, that structure's gap is 1.2 eV in r²SCAN+U (a full calculation may find another magnetic order, and a gap that differs by about 1 eV).", "The V₂O₅ in the mixture lies 11 meV per atom below a measured form, which is in space group Pmmn (COD 2020756).", "Occupations of the d shells' natural orbitals, out of 1 for each spin, with U = 1.7 eV on Mn and 1 eV on V: Mn, majority 0.99 × 3, 0.91 × 2 and minority 0.11 × 2, 0.03 × 3; V, 0.38 × 2, 0.28 × 2, 0.26 in both spins."]}, "run_times": {"relaxation_and_ground_state": ["The learned potential PET-OMat, first guess at the structure, which DFT may not use (9 atoms): 8 s on 4 vCPUs (Intel Xeon).", "r²SCAN+U single point, 6 runs (spin-polarised): from 6 s (9 atoms, 288 k-points, light settings) to 20 s (18 atoms, 144 k-points, light settings) on 4 vCPUs (Intel Xeon), summing to 66 s.", "r²SCAN+U single point, 5 runs (spin-polarised): from 6 s (18 atoms, 126 k-points, light settings) to 23 s (36 atoms, 96 k-points, light settings) on 16 vCPUs, summing to 63 s.", "r²SCAN+U relaxation (9 atoms, 252 k-points, spin-polarised, 7 steps): 9 s on 16 vCPUs (Intel Xeon).", "r²SCAN+U single point with band energies, 3 runs (18 atoms, 256 k-points, spin-polarised): from 8 s (bands at 68 k-points) to 19 s (bands at 21 k-points) on 16 vCPUs, summing to 35 s.", "Together these used 33 vCPU-minutes."]}}